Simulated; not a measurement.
{"formula": "CuAlO2", "space_group": "P6_3/mmc", "property": "self-trapping of a carrier as a small polaron", "of": {"carrier": "hole"}, "method": {"name": "r²SCAN supercell at one k-point, searched from several distortions in PBEsol, with the carrier's self-interaction avoided by taking its energy from an orbital of the distorted, neutral cell and its forces from a run with a twentieth of it", "program": "VASP 6.6.1, with our DFT code for the permittivities", "known_error": "In 34 cases in oxides and halides, of which only three were free holes, it agreed with measurement on whether a carrier traps itself."}, "notes": ["A starting distortion around a single atom was calculated for Cu and O, and for no other element.", "The remaining notes are on the crystal's structure and ground state.", "r²SCAN puts Cu's and Ag's filled d levels too high, so such a compound's gap is typically 0.8 to 1.5 eV too narrow, and can close."], "values": {"trapping_energy_eV": 0.0}, "structure": {"cell": {"a": 2.845, "c": 11.295}, "sites": [["Cu", "2c", "1/3", "2/3", 0.25], ["Al", "2a", 0, 0, 0], ["O", "4f", "1/3", "2/3", 0.0853]], "relaxed_in": "r²SCAN", "starting_structure": "a measured one from the Crystallography Open Database"}, "ground_state": {"method": "r²SCAN", "program": "our DFT code", "energy_above_hull_meV_per_atom": 0, "magnetic_order": "none"}, "notes_on_the_results": {"notes": ["The supercell has 96 atoms, and its images lie 9.9 Å apart. In that cell, at one mean-value k-point, away from Γ, VASP relaxed five starting distortions with PBEsol, in which none bound the hole, and then the likeliest of them with r²SCAN. In r²SCAN, at that k-point, the undistorted cell's highest filled orbital is 89% on Cu and 11% on O, counting only what lies within spheres about the atoms.", "No self-trapped hole was found. From the likeliest starting structure it spread too far to count as localised in both functionals, even when the forces that it exerts on the atoms were artificially increased. So the trapping energy is given as 0. A large polaron, wider than the cell, isn't ruled out."]}, "run_times": {"this_property": ["Our DFT code, r²SCAN single point (8 atoms, 128 k-points): 3 s on 4 vCPUs (AMD EPYC 9R45).", "Our DFT code, r²SCAN DFPT Γ-point phonons, permittivity and Born charges with their ground state (8 atoms, 300 k-points, further k-points of its own for the field's response): 28 s on 4 vCPUs (AMD EPYC 9R45).", "pydefect, finite-size charge corrections, 2 runs: 4 s each on 4 vCPUs (AMD EPYC)."]}}